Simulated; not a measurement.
{"formula": "Ca11Fe2N10", "space_group": "Cm", "property": "magnetic ground state among collinear orders", "method": {"name": "r²SCAN", "program": "dft", "known_error": "On insulators without a U in our tests, it told rightly whether a magnet has a net moment or is an antiferromagnet in 124 of 135, missed measured ordered moments by 0.4 μB on average, and gave an order to 9 of 22 that really have none. Its competing phases and elements may have used one too. Put on one zero, their energies agreed within 0.13 meV per atom in nine of ten, but about one magnetic run in fifty ended in another state."}, "notes": ["The moments are spins alone, and a site's is that within a sphere whose radius is about 0.4 of its atom's shortest bond.", "A label such as Fe1 counts that element's sites, in the structure's order."], "caution": "Some of these results are doubtful; see the notes after them.", "values": {"magnetic_order": "ferrimagnetic", "kind_of_order_is_decided_in_this_method": false, "net_moment_μB_per_formula_unit": 0.0, "site_moments_μB": {"Fe1": 1.46, "Fe2": -1.47, "N1": -0.05, "N2": 0.06, "N4": -0.06, "N6": 0.06}, "list_of_orders": [{"order": "the ground state's order (spins opposed in none of the Fe1–Fe1 pairs at 6.07 Å, all of the Fe1–Fe2 pairs at 6.10 Å and all at 6.23 Å)", "energy_meV_per_magnetic_atom": -0.8}, {"order": "spins opposed in none of the Fe1–Fe1 pairs at 6.07 Å, all of the Fe1–Fe2 pairs at 6.10 Å and none at 6.23 Å", "energy_meV_per_magnetic_atom": -0.5}, {"order": "spins opposed in none of the Fe1–Fe1 pairs at 6.07 Å, none of the Fe1–Fe2 pairs at 6.10 Å and all at 6.23 Å", "energy_meV_per_magnetic_atom": -0.3}, {"order": "parallel spins", "energy_meV_per_magnetic_atom": 0}, {"order": "spins opposed in all of the Fe1–Fe1 pairs at 6.07 Å, all of the Fe1–Fe2 pairs at 6.10 Å and all at 6.23 Å", "energy_meV_per_magnetic_atom": 0.6}]}, "structure": {"cell": {"a": 6.299, "b": 10.379, "c": 12.311, "beta": 94.23}, "sites": [["Ca", "2a", 0, 0, 0], ["Ca", "2a", 0.201, 0, 0.3651], ["Ca", "2a", 0.4272, 0, 0.6211], ["Ca", "4b", 0.0271, 0.1933, 0.6135], ["Ca", "4b", 0.1055, 0.3048, 0.3818], ["Ca", "4b", 0.4068, 0.2082, 0.8672], ["Ca", "4b", 0.4541, 0.1994, 0.1214], ["Fe", "2a", 0.7825, 0, 0.2432], ["Fe", "2a", 0.8398, 0, 0.7507], ["N", "2a", 0.1048, 0, 0.7295], ["N", "2a", 0.5129, 0, 0.2537], ["N", "4b", 0.1619, 0.1978, 0.9972], ["N", "4b", 0.2025, 0.3567, 0.7342], ["N", "4b", 0.3157, 0.1661, 0.4969], ["N", "4b", 0.4138, 0.3578, 0.2673]], "relaxed_in": "r²SCAN", "starting_structure": "a calculated one from the Alexandria database"}, "ground_state": {"method": "r²SCAN", "program": "dft", "energy_above_hull_meV_per_atom": 38}, "notes_on_the_results": {"notes": ["By their coarse meshes of k-points, the list's energies can be several meV off.", "Learned potentials relaxed some other structures of this formula and put them higher, and DFT didn't calculate them, so one may still be lower.", "The magnetic order is undecided, since the lowest states are too close to rank with confidence. One of them has a net moment of 4.0 μB per formula unit, and the values are for another. Its opposed Fe moments are equal, as in an antiferromagnet, and it counts as ferrimagnetic only because no symmetry relates their sites. Spins are parallel out to 6.07 Å, and opposed in all of the Fe1–Fe2 pairs at 6.10 Å and in all at 6.23 Å.", "This is the lowest state found from 13 collinear starts. The list's distances and energies, per Fe, are from rougher runs with fewer k-points, on the structure relaxed from parallel spins. With the full k-points, and relaxed only where that promised a gain, this state lies 0.8 meV per Fe below parallel spins. Relaxing this order promised next to no gain, so its structure is the one to which the parallel start relaxed. The gap depends on the order: in r²SCAN and on the same k-points, another state, with a net moment of 4.0 μB per formula unit, has a gap that is 0.06 eV narrower. In the rougher runs, an opposed order at +0.6 meV per Fe has a gap in r²SCAN that is 0.23 eV wider than parallel spins'. The list leaves out further states, from +0.9 up.", "Without a U, the gap in r²SCAN of a compound with moments on an open d shell can be several times too narrow."]}}